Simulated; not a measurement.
{"material": "amorphous B₆₁P₂₂Ca₁₇ oxide", "nominal_atomic_percent": {"B": 23.15, "Ca": 6.45, "O": 62.05, "P": 8.35}, "how_its_cells_were_made": "The learned potential PET-MAD-S 1.6 cooled 6 melts of about 102 atoms (starting temperature 2900 to 3600 K) at 79 to 98 K/ps, with its pressure corrected to DFT's, to 45% of their starting temperature, and then to 300 K in a few ps. VASP, in r²SCAN+rVV10 without spin, then relaxed each glass's atoms and volume at 0 K. Springs kept the hot anions from pairing. So fast a quench leaves more disorder than a real glass has, and the composition may really crystallise or unmix.", "cell": "Number 1 of 6. One cell's values scatter about the glass's.", "atoms_in_the_cell": {"B": 24, "Ca": 7, "O": 63, "P": 8}, "structure": {"method": "A learned potential's quench, last relaxed in r²SCAN+rVV10 by our DFT code.", "cubic_cell_side_angstrom": 10.709, "positions_angstrom": {"B": [[2.01, 7.67, 0.89], [10.59, 6.82, 1.82], [2.99, 4.78, 8.91], [10.7, 5.69, 5.4], [0.59, 7.06, 8.48], [9.81, 10.55, 9.95], [8.1, 9.09, 0.58], [1.16, 4.13, 7.18], [2.35, 9.38, 9.97], [8.4, 4.62, 5.22], [3.85, 5.29, 3.6], [4.28, 6.96, 5.29], [2.23, 0.12, 3.21], [1.3, 0.85, 10.23], [6.01, 5.29, 4.62], [10.15, 5.99, 10.23], [10.22, 7.73, 4.11], [2.89, 6.84, 7.68], [8.91, 6.88, 8.46], [2.04, 4.04, 2.37], [9.33, 2.4, 1.25], [4.04, 7.81, 10.42], [2.52, 3.16, 0.2], [8.26, 0.25, 2.07]], "Ca": [[7.79, 9.62, 7.79], [7.56, 3.89, 9.99], [2.58, 1.88, 7.96], [5.42, 9.46, 2.94], [9.77, 1.52, 6.89], [5.73, 6.66, 7.84], [4.82, 2.11, 4.46]], "O": [[9.62, 5.06, 4.84], [4.6, 0.28, 0.24], [10.68, 1.92, 4.79], [3.72, 6.96, 6.65], [8.31, 3.83, 6.35], [9.86, 7.32, 2.86], [9.21, 9.47, 10.62], [6.62, 5.54, 0.49], [9.34, 3.26, 0.29], [2.93, 1.49, 5.58], [5.27, 10.67, 5.05], [1.62, 3.72, 1.13], [3.41, 6.1, 8.78], [7.31, 4.92, 4.48], [0.52, 3.04, 7.5], [0.66, 6.27, 9.62], [7.77, 7.34, 8.02], [1.23, 7.04, 1.78], [5.95, 2.92, 6.11], [7.56, 2.28, 8.05], [1.53, 8.75, 0.17], [1.33, 1.12, 2.75], [2.05, 10.62, 9.51], [9.94, 6.12, 0.85], [3.32, 7.3, 0.74], [9.83, 8.97, 4.56], [8.7, 0.2, 3.37], [10.09, 7.49, 8.04], [0.81, 5.19, 6.37], [3.11, 4.82, 2.58], [1.82, 10.23, 4.45], [4.68, 1.17, 8.5], [0.24, 6.97, 4.97], [10.04, 2.59, 2.46], [3.54, 8.79, 9.59], [8.46, 10.58, 5.82], [1.92, 2.06, 10.19], [1.15, 0.25, 6.82], [0.07, 0.55, 10.69], [9.05, 5.82, 9.4], [5.62, 9.05, 7.05], [9.53, 0.1, 8.69], [4.51, 8.37, 4.88], [1.69, 7.46, 7.78], [3.33, 9.89, 6.47], [5.61, 6.3, 5.44], [1.4, 3.5, 3.5], [5.59, 1.42, 2.36], [3.68, 2.54, 1.13], [7.33, 8.94, 4.22], [3.19, 4.08, 10.02], [8.47, 1.28, 1.25], [5.06, 4.62, 3.85], [3.33, 10.5, 2.61], [7.62, 7.83, 0.32], [5.36, 7.47, 10.22], [2.49, 4.24, 7.73], [6.63, 10.5, 9.52], [7.53, 9.86, 1.58], [5.89, 2.09, 10.57], [5.78, 7.43, 2.02], [6.49, 4.53, 7.98], [3.45, 6.34, 4.33]], "P": [[6.97, 3.34, 7.14], [0.45, 2.23, 3.44], [4.78, 9.53, 5.9], [8.49, 9.81, 4.52], [2.22, 0.15, 5.8], [5.52, 0.74, 9.64], [4.88, 1.63, 1.07], [6.35, 6.98, 0.72]]}}, "density": {"method": "The volume that VASP's r²SCAN+rVV10 gave after the learned potential's quench.", "known_error": "It was 4% from the measured density (root mean square) in 45 oxide glasses and dense films.", "g_per_cm3": 2.43}, "thermal_conductivity": {"method": "Calculated by the harmonic theory of Allen and Feldman, in r²SCAN+rVV10 without spin, by our plane-wave PAW DFT code. That relaxed the cell's atoms again at its volume, to 0.003 eV/Å, and found its force constants by perturbation theory, at 500 eV and Γ. They were interpolated to 4×4×4 wavevectors, with the long-ranged forces of the Born charges. A mode's diffusivity sums its couplings to the others by the heat flux, and we gave that sum's delta function a Gaussian's standard deviation of 1.7 meV, which is four spacings of the lower half of the modes. The modes have Bose–Einstein statistics, and the structure is frozen at every temperature. Anharmonicity, the long free paths of sound waves, any electrons' heat and a film's interfaces are left out.", "known_error": "It usually reads low, and it failed its check on films. For about 55 bulk oxide glasses at room temperature, it gave a median 0.8 of the measured value, and 0.65 to 1.1 for eight in ten. About a quarter of those were measured as diffusivities, which we multiplied by our own heat capacities. For 19 oxide and nitride films the median was 0.8 too, but that range was 0.5 to 1.6, and it predicted the changes between one laboratory's films no better than assuming none. In–Zn and In–Ga–Zn oxides read 0.45 to 0.75, and no oxide of Hf or Zr could be checked. Other temperatures are nearly unchecked, and the cold values can be much lower still, as Si₃N₄'s was at 100 K.", "cautions": ["Some of these results are doubtful; see the notes after them."], "at_300_k_w_per_m_k": 0.594, "along_x_y_and_z_at_300_k_w_per_m_k": [0.645, 0.541, 0.595], "by_temperature_w_per_m_k": {"100 K": 0.329, "150 K": 0.425, "200 K": 0.495, "250 K": 0.549, "300 K": 0.594, "400 K": 0.665, "500 K": 0.717, "600 K": 0.755}, "notes_on_the_results": {"cautions": ["In this cell, some interpolated modes away from Γ are imaginary, and are left out."]}}, "dielectric_response": {"method": "Perturbation theory in r²SCAN+rVV10 by our DFT code, on a shifted 2×2×2 mesh, with the ions' part from the harmonic modes at Γ. One soft mode can dominate that part in a cell.", "known_error": "These weren't themselves checked against measurements. In 356 oxide cells both constants were a median 2% above those of a method in VASP, whose static constant erred by about 25% against measured oxides. That one was 1.6 to 1.8 times too high for five of nine films with much La or Zr, and only 0.4 to 0.6 of the four highest measured constants, those of Nb₂O₅, SrTa₂O₆, LaLuO₃ and a bismuth borate.", "electronic_dielectric_constant": 2.44, "static_dielectric_constant": 5.36, "mean_born_charges_e": {"B": 2.31, "Ca": 2.43, "O": -1.58, "P": 3.38}}, "run_times": ["r²SCAN+rVV10 relaxation, perturbation theory with a field and Allen–Feldman sums in our DFT code (102 atoms): 429 s on 16 vCPUs (AMD EPYC)."]}